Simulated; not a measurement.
{"formula": "GaHCl2", "space_group": "C2/c", "property": "electric field gradients and quadrupole couplings", "method": {"name": "r²SCAN+rVV10", "program": "dft", "known_error": "In our tests on 74 crystals, 83 quadrupole couplings of various elements lay typically 10% from the measured ones, and within 25% four times in five, though small ones can be far off."}, "notes": ["The gradients are for atoms at rest. Vzz is the tensor's principal value of largest size. A coupling is the size of eQVzz/h, for the isotope's tabulated quadrupole moment Q (Stone, IAEA, INDC(NDS)-0833, 2021). A site's number counts its element's sites in the structure's order.", "Our tests had no ²H.", "The remaining notes are on the crystal's structure and ground state.", "In a crystal of molecules, the gap in r²SCAN+rVV10 was typically 35 to 45% narrower than by G₀W₀ in our tests."], "values": {"sites": {"Ga": {"Vzz_1e21_V_per_m2": -19.3, "asymmetry": 0.4, "isotope": "69Ga", "quadrupole_coupling_size_MHz": 79.7, "highest_NQR_line_MHz": 40.9}, "H": {"Vzz_1e21_V_per_m2": 1.22, "asymmetry": 0.01, "isotope": "2H", "quadrupole_coupling_size_MHz": 0.084, "highest_NQR_line_MHz": 0.063}, "Cl1": {"Vzz_1e21_V_per_m2": 17.3, "asymmetry": 0.16, "Vzz_axis": "towards a neighbouring Ga", "isotope": "35Cl", "quadrupole_coupling_size_MHz": 34.2, "highest_NQR_line_MHz": 17.2}, "Cl2": {"Vzz_1e21_V_per_m2": -13.8, "asymmetry": 0.35, "Vzz_axis": "at 90° to its shortest bond (to Ga)", "isotope": "35Cl", "quadrupole_coupling_size_MHz": 27.2, "highest_NQR_line_MHz": 13.9}}}, "structure": {"cell": {"a": 6.146, "b": 11.772, "c": 9.641, "beta": 94.28}, "sites": [["Ga", "8f", 0.1993, 0.1294, 0.0793], ["H", "8f", 0.1209, 0.4454, 0.8542], ["Cl", "8f", 0.1515, 0.1096, 0.4214], ["Cl", "8f", 0.2415, 0.3197, 0.1474]], "relaxed_in": "r²SCAN+rVV10", "starting_structure": "a measured one from the Crystallography Open Database"}, "ground_state": {"method": "r²SCAN+rVV10", "program": "dft", "energy_above_hull_meV_per_atom": 23, "magnetic_order": "none"}, "notes_on_the_results": {"notes": ["By Löwdin's projections, Cl1's p orbital along the axis of Vzz holds 1.61 electrons, and the two across it 1.89 each on average; Cl2's p orbital along the axis of Vzz holds 1.93 electrons, and the two across it 1.70 each on average. These counts move charge from anions to cations, so they compare only between sites with like neighbours, and to about 0.03 electron. In our tests such counts followed large changes of a gradient, but not always those of about 10%."]}, "run_times": {"this_property": ["r²SCAN+rVV10 single point with electric field gradients (16 atoms, 120 k-points): 11 s on 16 vCPUs (AMD EPYC).", "r²SCAN+rVV10 single point (16 atoms, 120 k-points): 12 s on 16 vCPUs (AMD EPYC).", "Together these used 6.1 vCPU-minutes."]}}